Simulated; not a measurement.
{"material": "CuZn(110) on Ti₂N(110) (anti-rutile structure)", "family": "metal films on conducting carbides and nitrides", "design": {"metal": "CuZn(110)", "substrate": "Ti2N(110)"}, "interface": "CuZn(110) on Ti₂N(110) (anti-rutile structure)", "metal_structure": "caesium chloride", "model": "A clean film on a clean face, at 0 K. It is strained to a common cell with at least six of its atoms to a layer, and never to a smaller one or a multiple of that, even where the two lattices match, so it usually meets the face at many different sites. The work of adhesion is the work to part them, or twice the metal's surface energy if that is less. The contact angle follows from it by the Young–Dupré equation.", "method": "r²SCAN+rVV10 with PAW at 450 eV, in the DFT code. The learned potential PET-MAD searched for the face's reconstruction and the film's placing, and DFT relaxed the lowest that it found, with the ceramic's lower half held and the film's outer layers rigid. There is no dipole correction. Each material's crystal and surface energy, and an insulator's band edges, were calculated once beforehand, and aren't among this design's timed runs.", "check_against_measurements": {"summary": "The work of adhesion was compared with published wetting, mostly read at second hand (Samsonov 1980, Xiao 1996, Nicholas 1998, Frage 2002, and others). Nearly all is of liquid drops, whose works were divided by 0.78, the median ratio of the liquids' measured tensions to the calculated surface energies. Only six pairs on these crystals were scored, too few for a verdict. Changes between Ag, Cu, Co and Ni on TiN were 0.89 J/m² off, against 1.68 for predicting none. The one change of substrate was 2.7 J/m² off, against a single doubtful angle for Co on ZrN, so the least change is supported only for a change of metal. On TiN and TiC, Ag, Cu, Co and Sn came out 0.5 to 1.2 J/m² too high. Pairs that reacted in the laboratory or were disputed were left out, though some are allowed here, such as Co on TiC. The angle was not scored, and the height is unchecked. Those six are all on the rock salt structure. Two that were found later, Cu on Mo₂C and Ag on Ti₂SnC, were missed by 0.1 and 0.2 J/m². The second was calculated to wet fully, so its value is just twice silver's surface energy. The other structures are unchecked, as are films of Sb, Bi and compounds.", "properties": {"work of adhesion": {"bar": "missed, with an error in a change of 1.30 J/m² where at most 0.45 was allowed, on 4 independent changes where 8 were needed", "least_change_taken_as_resolved": "1.5 J/m²"}}}, "warnings": ["The film is perfectly ordered, and none of its elements is let gather at a face. Its contact angle is only formal."], "caution": "Some of these results are doubtful; see the notes after them.", "work_of_adhesion_J_per_m2": 2.95, "work_to_part_J_per_m2": 2.95, "work_to_part_before_sides_relax_J_per_m2": 3.94, "work_to_part_by_PET_MAD_J_per_m2": 2.37, "given_back_as_sides_relax_J_per_m2": {"film": 0.83, "ceramic": 0.16}, "contact_angle_degrees": 34, "metal_surface_energy_J_per_m2": 1.61, "ceramic_surface_energy_mean_of_both_faces_J_per_m2": 2.87, "first_layer_above_highest_ceramic_atom_angstrom": 1.3, "first_layer_to_nearest_ceramic_atom": {"Cu–Ti": {"least_angstrom": 2.46, "mean_angstrom": 2.63, "film_atoms": 7, "film_atoms_near_the_least": 7, "near_means_within_angstrom": 0.35}, "Cu–N": {"least_angstrom": 2.75, "mean_angstrom": 3.35, "film_atoms": 7, "film_atoms_near_the_least": 1, "near_means_within_angstrom": 0.35}, "Zn–Ti": {"least_angstrom": 2.57, "mean_angstrom": 2.73, "film_atoms": 7, "film_atoms_near_the_least": 7, "near_means_within_angstrom": 0.35}, "Zn–N": {"least_angstrom": 2.12, "mean_angstrom": 2.9, "film_atoms": 7, "film_atoms_near_the_least": 3, "near_means_within_angstrom": 0.35}}, "in_the_top_angstrom_of_a_cell_of_the_bare_face": "1 Ti", "area_angstrom2": 84.1, "film_principal_strains": [0.0593, -0.0506], "angle_as_laid_between_film_shortest_in_plane_bond_and_face_shortest_repeat_degrees": 34.7, "k_mesh": [3, 3, 1], "crystals": ["Ti₂N is indexed in P42/mnm, with a = 4.925 Å, c = 3.019 Å, as DFT relaxed it. It started from the Crystallography Open Database's entry 1100031, which PET-MAD relaxed first.", "CuZn is indexed in Pm-3m, with a = 2.906 Å, as DFT relaxed it. It started from the Crystallography Open Database's entry 9008814, which PET-MAD relaxed first."], "structure_relaxed_by_PET_MAD": {"cell_angstrom": [[-6.965, 6.037, 0.0], [-6.965, -6.037, 0.0], [0.0, 0.0, 28.651]], "elements": ["Ti", "Ti", "Ti", "Ti", "N", "N", "N", "N", "Ti", "Ti", "Ti", "Ti", "Ti", "Ti", "Ti", "Ti", "N", "N", "N", "N", "Ti", "Ti", "Ti", "Ti", "Ti", "Ti", "Ti", "Ti", "Ti", "Ti", "Ti", "Ti", "Ti", "Ti", "Ti", "Ti", "N", "N", "N", "N", "N", "N", "N", "N", "Ti", "Ti", "Ti", "Ti", "Ti", "Ti", "Ti", "Ti", "N", "N", "N", "N", "Ti", "Ti", "Ti", "Ti", "Ti", "Ti", "Ti", "Ti", "N", "N", "N", "N", "Ti", "Ti", "Ti", "Ti", "Zn", "Zn", "Zn", "Zn", "Zn", "Zn", "Zn", "Cu", "Cu", "Cu", "Cu", "Cu", "Cu", "Cu", "Zn", "Zn", "Zn", "Zn", "Zn", "Zn", "Zn", "Cu", "Cu", "Cu", "Cu", "Cu", "Cu", "Cu", "Zn", "Zn", "Zn", "Zn", "Zn", "Zn", "Zn", "Cu", "Cu", "Cu", "Cu", "Cu", "Cu", "Cu", "Zn", "Zn", "Zn", "Zn", "Zn", "Zn", "Zn", "Cu", "Cu", "Cu", "Cu", "Cu", "Cu", "Cu"], "positions_angstrom": [[-3.482, 3.016, 5.5], [-3.482, -0.002, 5.5], [-10.447, -0.002, 5.5], [-10.447, 3.016, 5.5], [-10.449, -1.511, 6.791], [-3.484, 1.507, 6.791], [-10.449, 1.507, 6.791], [-3.484, -1.511, 6.791], [-5.59, 4.526, 6.793], [-5.59, 1.507, 6.793], [-5.59, -4.53, 6.793], [-5.59, -1.511, 6.793], [-8.343, -1.511, 6.791], [-8.343, -4.53, 6.791], [-8.343, 1.508, 6.791], [-8.343, 4.526, 6.791], [-6.966, -3.02, 6.722], [-6.966, 6.035, 6.722], [-6.966, -0.002, 6.722], [-6.966, 3.017, 6.722], [-3.483, 3.017, 8.202], [-3.483, -0.001, 8.202], [-10.448, -0.001, 8.202], [-10.448, 3.017, 8.202], [-6.966, -3.019, 8.864], [-0.001, -0.0, 8.864], [-6.966, -0.0, 8.864], [-6.966, 3.018, 8.864], [-9.032, -1.509, 10.272], [-2.067, 1.509, 10.272], [-9.032, 1.509, 10.272], [-2.067, -1.509, 10.272], [-11.863, -1.509, 10.272], [-4.898, 1.509, 10.272], [-11.863, 1.509, 10.272], [-4.898, -1.509, 10.272], [-6.965, -1.509, 10.272], [-6.965, -4.528, 10.272], [-6.965, 1.509, 10.272], [-6.965, 4.528, 10.272], [-3.482, 3.019, 10.272], [-3.482, 0.0, 10.272], [-10.447, 0.0, 10.272], [-3.482, -3.019, 10.272], [-6.971, -3.017, 11.659], [-6.938, 6.04, 11.661], [-6.966, -0.0, 11.676], [-6.939, 3.017, 11.664], [-3.524, 3.047, 12.398], [-3.52, 0.026, 12.333], [-10.48, -0.029, 12.388], [-10.479, 2.98, 12.328], [-10.488, -1.511, 13.894], [-3.512, 1.537, 13.85], [-10.475, 1.486, 13.783], [-3.507, -1.531, 13.71], [-5.635, 4.514, 14.023], [-5.583, 1.525, 13.816], [-5.629, -4.517, 13.865], [-5.589, -1.542, 13.719], [-8.381, -1.512, 13.839], [-8.408, -4.497, 13.689], [-8.354, 1.522, 13.795], [-8.389, 4.526, 13.611], [-6.99, -3.015, 13.708], [-6.986, 6.044, 13.708], [-6.975, -0.005, 13.757], [-6.978, 3.023, 13.702], [-3.463, 3.021, 15.321], [-3.446, -0.064, 15.067], [-10.416, 0.055, 15.216], [-10.428, 3.023, 15.073], [-14.554, 0.031, 15.827], [-12.271, -1.083, 16.829], [-14.619, 2.844, 16.191], [-16.97, -1.472, 17.268], [-12.909, -3.529, 16.576], [-17.498, -4.235, 17.356], [-20.618, -0.195, 15.888], [-16.27, 1.191, 17.097], [-12.671, 1.367, 16.611], [-8.79, -1.134, 16.78], [-18.662, 0.522, 17.108], [-15.011, -2.319, 16.129], [-19.296, -2.115, 16.708], [-15.269, -4.644, 16.684], [-18.054, 2.004, 18.919], [-14.195, 0.128, 18.655], [-17.142, 4.432, 18.781], [-19.109, -0.795, 19.053], [-15.116, -2.596, 18.798], [-13.101, 2.649, 18.821], [-16.003, -5.217, 19.038], [-15.569, 2.403, 19.059], [-11.746, 0.438, 19.016], [-21.532, -1.241, 18.958], [-16.626, -0.134, 19.159], [-12.714, -2.052, 19.052], [-17.638, -2.827, 19.207], [-20.529, 1.376, 18.838], [-15.671, 0.833, 21.095], [-11.691, -0.892, 21.095], [-14.676, 3.42, 21.095], [-16.666, -1.755, 21.095], [-12.686, -3.48, 21.095], [-17.661, -4.342, 21.095], [-20.646, -0.03, 21.095], [-17.164, 2.989, 21.095], [-13.184, 1.264, 21.095], [-9.204, -0.461, 21.095], [-18.159, 0.402, 21.095], [-14.179, -1.323, 21.095], [-19.154, -2.186, 21.095], [-15.174, -3.911, 21.095], [-17.661, 1.695, 23.15], [-13.681, -0.03, 23.15], [-16.666, 4.282, 23.15], [-18.656, -0.892, 23.15], [-14.676, -2.617, 23.15], [-12.686, 2.558, 23.15], [-15.671, -5.204, 23.15], [-15.174, 2.126, 23.15], [-11.194, 0.402, 23.15], [-21.144, -1.323, 23.15], [-16.169, -0.461, 23.15], [-12.189, -2.186, 23.15], [-17.164, -3.048, 23.15], [-20.149, 1.264, 23.15]]}, "structure_relaxed_by_DFT": {"cell_angstrom": [[-6.965, 6.037, 0.0], [-6.965, -6.037, 0.0], [0.0, 0.0, 28.651]], "elements": ["Ti", "Ti", "Ti", "Ti", "N", "N", "N", "N", "Ti", "Ti", "Ti", "Ti", "Ti", "Ti", "Ti", "Ti", "N", "N", "N", "N", "Ti", "Ti", "Ti", "Ti", "Ti", "Ti", "Ti", "Ti", "Ti", "Ti", "Ti", "Ti", "Ti", "Ti", "Ti", "Ti", "N", "N", "N", "N", "N", "N", "N", "N", "Ti", "Ti", "Ti", "Ti", "Ti", "Ti", "Ti", "Ti", "N", "N", "N", "N", "Ti", "Ti", "Ti", "Ti", "Ti", "Ti", "Ti", "Ti", "N", "N", "N", "N", "Ti", "Ti", "Ti", "Ti", "Zn", "Zn", "Zn", "Zn", "Zn", "Zn", "Zn", "Cu", "Cu", "Cu", "Cu", "Cu", "Cu", "Cu", "Zn", "Zn", "Zn", "Zn", "Zn", "Zn", "Zn", "Cu", "Cu", "Cu", "Cu", "Cu", "Cu", "Cu", "Zn", "Zn", "Zn", "Zn", "Zn", "Zn", "Zn", "Cu", "Cu", "Cu", "Cu", "Cu", "Cu", "Cu", "Zn", "Zn", "Zn", "Zn", "Zn", "Zn", "Zn", "Cu", "Cu", "Cu", "Cu", "Cu", "Cu", "Cu"], "positions_angstrom": [[-3.482, 3.016, 5.5], [-3.482, -0.002, 5.5], [-10.447, -0.002, 5.5], [-10.447, 3.016, 5.5], [-10.449, -1.511, 6.791], [-3.484, 1.507, 6.791], [-10.449, 1.507, 6.791], [-3.484, -1.511, 6.791], [-5.59, 4.526, 6.793], [-5.59, 1.507, 6.793], [-5.59, -4.53, 6.793], [-5.59, -1.511, 6.793], [-8.343, -1.511, 6.791], [-8.343, -4.53, 6.791], [-8.343, 1.508, 6.791], [-8.343, 4.526, 6.791], [-6.966, -3.02, 6.722], [-6.966, 6.035, 6.722], [-6.966, -0.002, 6.722], [-6.966, 3.017, 6.722], [-3.483, 3.017, 8.202], [-3.483, -0.001, 8.202], [-10.448, -0.001, 8.202], [-10.448, 3.017, 8.202], [-6.966, -3.019, 8.864], [-0.001, -0.0, 8.864], [-6.966, -0.0, 8.864], [-6.966, 3.018, 8.864], [-9.032, -1.509, 10.272], [-2.067, 1.509, 10.272], [-9.032, 1.509, 10.272], [-2.067, -1.509, 10.272], [-11.863, -1.509, 10.272], [-4.898, 1.509, 10.272], [-11.863, 1.509, 10.272], [-4.898, -1.509, 10.272], [-6.965, -1.509, 10.272], [-6.965, -4.528, 10.272], [-6.965, 1.509, 10.272], [-6.965, 4.528, 10.272], [-3.482, 3.019, 10.272], [-3.482, 0.0, 10.272], [-10.447, 0.0, 10.272], [-3.482, -3.019, 10.272], [-6.969, -3.015, 11.649], [-6.932, 6.04, 11.652], [-6.967, -0.001, 11.668], [-6.934, 3.015, 11.646], [-3.517, 3.05, 12.398], [-3.52, 0.019, 12.325], [-10.47, -0.025, 12.392], [-10.474, 2.98, 12.329], [-10.482, -1.507, 13.878], [-3.505, 1.538, 13.824], [-10.465, 1.484, 13.784], [-3.503, -1.538, 13.696], [-5.64, 4.498, 13.976], [-5.576, 1.521, 13.789], [-5.631, -4.513, 13.826], [-5.589, -1.537, 13.724], [-8.363, -1.513, 13.838], [-8.399, -4.501, 13.683], [-8.332, 1.528, 13.82], [-8.38, 4.526, 13.595], [-6.985, -3.015, 13.723], [-6.985, 6.044, 13.704], [-6.961, -0.002, 13.756], [-6.971, 3.019, 13.697], [-3.464, 3.024, 15.291], [-3.421, -0.059, 15.043], [-10.416, 0.037, 15.222], [-10.427, 3.018, 15.068], [-14.506, 0.029, 15.765], [-12.329, -1.076, 16.763], [-14.593, 2.843, 16.09], [-17.01, -1.472, 17.229], [-12.957, -3.507, 16.502], [-17.525, -4.226, 17.332], [-20.644, -0.136, 15.858], [-16.241, 1.195, 17.025], [-12.672, 1.384, 16.546], [-8.752, -1.15, 16.728], [-18.668, 0.566, 17.02], [-15.021, -2.275, 16.114], [-19.328, -2.076, 16.616], [-15.31, -4.607, 16.62], [-18.068, 1.99, 18.849], [-14.196, 0.152, 18.59], [-17.19, 4.436, 18.644], [-19.118, -0.767, 18.964], [-15.156, -2.575, 18.757], [-13.121, 2.671, 18.758], [-16.022, -5.227, 18.971], [-15.599, 2.444, 18.974], [-11.773, 0.432, 18.938], [-21.544, -1.23, 18.906], [-16.616, -0.12, 19.076], [-12.736, -2.075, 18.964], [-17.687, -2.808, 19.143], [-20.553, 1.376, 18.764], [-15.656, 0.822, 21.0], [-11.676, -0.903, 21.0], [-14.661, 3.41, 21.0], [-16.651, -1.765, 21.0], [-12.671, -3.49, 21.0], [-17.646, -4.352, 21.0], [-20.631, -0.04, 21.0], [-17.149, 2.978, 21.0], [-13.169, 1.254, 21.0], [-9.189, -0.471, 21.0], [-18.144, 0.391, 21.0], [-14.164, -1.334, 21.0], [-19.139, -2.196, 21.0], [-15.159, -3.921, 21.0], [-17.646, 1.685, 23.055], [-13.666, -0.04, 23.055], [-16.651, 4.272, 23.055], [-18.641, -0.903, 23.055], [-14.661, -2.628, 23.055], [-12.671, 2.547, 23.055], [-15.656, -5.215, 23.055], [-15.159, 2.116, 23.055], [-11.179, 0.391, 23.055], [-21.129, -1.334, 23.055], [-16.154, -0.471, 23.055], [-12.174, -2.196, 23.055], [-17.149, -3.059, 23.055], [-20.134, 1.254, 23.055]]}, "notes_on_the_results": {"warnings": ["The first layer's atoms have moved sideways against one another by 0.8 Å in rms, so that layer has turned or rearranged under the rest of the film, and the results are for that structure. In PET-MAD this placing takes 2.37 J/m² to part, against a median of 2.33 for all 16.", "The first layer has been pulled out of shape. For 1 of its 7 Zn, the nearest atom of the film's other layers is 3.28 Å away, against 2.48 Å as it was laid. Parting the film just behind that layer wasn't calculated.", "The ceramic's top, from which the height is taken, is at its highest Ti, and 0.25 Å above the bare face's. Of the atoms in its outer 1 Å, 2 of 4 Ti have risen by 0.18 to 0.25 Å. The rest have kept their heights within 0.1 Å."]}, "run_times": ["search of a film's placings with PET-MAD (128 atoms): 231 s on 16 vCPUs (AMD EPYC).", "r²SCAN+rVV10 relaxation of a slab, 6 runs (56 to 128 atoms): 50 to 1,034 s each on 16 vCPUs (AMD EPYC, Intel Xeon)."]}